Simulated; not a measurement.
{"formula": "Ba2ZnGe2O7", "space_group": "P-42_1m", "property": "point defect", "of": {"defect": "Ge on Zn's site"}, "method": {"name": "HSE06 supercell at one k-point, with the atoms held where r²SCAN left them after a search in PBEsol, and corrected for its size", "program": "VASP 6.6.1, with our DFT code for the band gap and the permittivities, and pydefect 0.10.1 for the correction", "known_error": "This sort of defect wasn't checked systematically, but donors' levels deeper than 0.1 eV were 0.3 eV from measured ones on average, and anion vacancies' 0.5 eV."}, "notes": ["Charges from +2 to 0 were calculated, in a supercell of 48 atoms whose images lie 10.1 Å apart. There, at one mean-value k-point, away from Γ, VASP relaxed eleven defect structures with PBEsol, and then, with r²SCAN, the best at each charge that the defect held. A relaxation stops, often at its first step in the second functional, once it is predicted to gain under 4 meV more in the first or 8 meV in the second, and that gain is counted. One that runs out of steps may have up to 50 meV left. The size correction (after Kumagai and Oba) uses a static permittivity of 7.9 to 9.5 by axis.", "Only the nearest neighbours are listed, so longer bonds may be left out.", "The remaining notes are on the crystal's structure and ground state.", "The gap in r²SCAN is typically 20 to 30% too narrow, by our tests."], "caution": "Some of these results are doubtful; see the notes after them.", "structure": {"cell": {"a": 8.364, "c": 5.574}, "sites": [["Ba", "4e", 0.1652, 0.6652, 0.4924], ["Zn", "2a", 0, 0, 0], ["Ge", "4e", 0.3587, 0.8587, 0.0387], ["O", "2c", 0, 0.5, 0.8421], ["O", "4e", 0.3614, 0.8614, 0.7295], ["O", "8f", 0.0798, 0.183, 0.8134]], "relaxed_in": "r²SCAN", "starting_structure": "a calculated one from the Materials Project"}, "values": {"host_band_gap_eV": 5.04, "stable_charges": [2, 0], "further_charges_may_be_stable": true, "transition_levels": [{"charges": "+2/0", "above_valence_band_eV": 3.55, "below_conduction_band_eV": 1.49}]}, "ground_state": {"method": "r²SCAN", "program": "our DFT code", "energy_above_hull_meV_per_atom": 0, "magnetic_order": "none"}, "notes_on_the_results": {"notes": ["VASP then ran HSE06 on three of the defect's structures and on the perfect cell, with the atoms held. Those are the states that were stable in r²SCAN or might become so, and the hybrid hasn't tested any other charge. The valence-band top is the perfect cell's highest level, moved by r²SCAN's step from its k-point to the true top, and the gap of 5.0 eV is HSE06's by our DFT code.", "As the Fermi level rises through the gap, the defect's charge goes from +2 to 0. (+2/0) lies 3.55 eV above the valence-band top and 1.49 eV below the conduction-band bottom. It takes more than one electron at once (negative U), and there the charge +1 lies 0.52 eV higher. No negative state was found to be stable in the gap.", "Counting from the valence-band top, the study from r²SCAN's energies, in the same gap, has (+2/0) at 3.43 eV.", "At a charge of +2, it has 4 O at 1.78 Å, where Zn had 4 O at 1.97 Å. At a charge of 0, it has 4 O at 1.97 to 2.13 Å, where Zn had 4 O at 1.97 Å, and lies 0.6 Å off the site, and one O atom has moved 1.4 Å off its site.", "No run was made at a negative charge, since the search stops where PBEsol shows no level of the defect's own for more electrons, so such a state isn't ruled out.", "HSE06 often makes so wide a gap too narrow, by a few tenths of an eV or, in the widest, by over 2 eV, so levels may lie further from one edge or both than is given, and one just inside the true gap may be missed."]}, "run_times": {"this_property": ["Our DFT code, r²SCAN single point (24 atoms, 24 k-points): 20 s on 4 vCPUs (AMD EPYC).", "Our DFT code, HSE06 single point (24 atoms, 16 k-points): 74 s on 16 vCPUs (AMD EPYC).", "Our DFT code, r²SCAN single point with band energies (24 atoms, 54 k-points, bands at 4 k-points): 30 s on 4 vCPUs (AMD EPYC).", "Our DFT code, r²SCAN DFPT Γ-point phonons, permittivity and Born charges with their ground state (24 atoms, 24 k-points, further k-points of its own for the field's response): 79 s on 16 vCPUs (AMD EPYC).", "pydefect, finite-size charge corrections, 11 runs: 2 to 3 s each on 4 vCPUs (AMD EPYC), summing to 27 s.", "Its runs, timed or not, include those on the perfect crystal, and the semilocal search for the defect's structures."]}}